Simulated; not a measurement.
{"formula": "LaRh2Ga3", "space_group": "Cmcm", "property": "plasma frequency and Fermi velocity", "method": {"name": "r²SCAN", "program": "The DFT code and BoltzTraP2 26.3.1", "known_error": "In our tests on 28 metals, its plasma frequencies missed the measured ones by 13% in the median and were mostly too high, most of all in the magnets Fe and FeSn, at 1.7 and 2.6 times the measured."}, "notes": ["BoltzTraP2 interpolated the bands from 425 irreducible k-points. The sums over the Fermi surface are at 300 K, without spin–orbit coupling. The plasma frequency is Drude's, unscreened. All electrons are taken to have one mean free path λ, which isn't calculated. Correlations that make electrons heavier are left out."], "structure": {"cell": {"a": 9.848, "b": 7.852, "c": 5.648}, "sites": [["La", "4c", 0, 0.1548, 0.25], ["Rh", "8e", 0.2919, 0, 0], ["Ga", "4c", 0, 0.5513, 0.25], ["Ga", "8g", 0.1806, 0.7825, 0.25]], "relaxed_in": "r²SCAN", "starting_structure": "a calculated one from the Alexandria database"}, "values": {"plasma_frequency_eV": 3.95, "rms_fermi_velocity_1e5_m_per_s": 4.77, "resistivity_times_mean_free_path_1e-16_ohm_m2": 15.9, "lowest_plasma_frequency_eV": 3.62, "highest_plasma_frequency_eV": 4.39, "resistivity_times_mean_free_path_along_best_axis_1e-16_ohm_m2": 13.3, "resistivity_times_mean_free_path_along_worst_axis_1e-16_ohm_m2": 18.0}, "ground_state": {"method": "r²SCAN", "program": "dft", "energy_above_hull_meV_per_atom": 12, "magnetic_order": "none"}, "notes_on_the_results": {"notes": ["The plasma frequency is 4.39 eV along b, 3.80 along a and 3.62 along c, with a root mean square of 3.95. On their own k-mesh, these sums have 0.48 states per eV and atom at the Fermi level.", "The resistivity times λ is 13.3 × 10⁻¹⁶ Ω m² along b, 17.4 along c and 18.0 along a, with a harmonic mean of 15.9."]}, "run_times": {"this_property": ["r²SCAN single point with band energies, 5 runs (12 atoms, 200 k-points): from 9 s (bands at 64 k-points) to 20 s (bands at 320 k-points) on 16 vCPUs (AMD EPYC), summing to 73 s.", "BoltzTraP2, band interpolation and Boltzmann transport, 3 runs (12 atoms, 6 bands): from 3 s (64 irreducible k-points) to 3 s (425 irreducible k-points) on 4 vCPUs (AMD EPYC), summing to 9 s.", "Together these used 20 vCPU-minutes."]}}